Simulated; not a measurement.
{"formula": "U(C2O4)2·2H2O", "space_group": "C2/c", "property": "electric field gradients and quadrupole couplings", "method": {"name": "r²SCAN+rVV10", "program": "dft", "known_error": "In our tests on 74 crystals, none a known magnet or with a U, 83 quadrupole couplings lay typically 10% from the measured ones, but small ones can be far off, and in four salts with nearly degenerate d orbitals Fe's Mössbauer splittings were mostly 1.6 to 3 times too large."}, "notes": ["The gradients are for atoms at rest. Vzz is the tensor's principal value of largest size. A coupling is the size of eQVzz/h, for the isotope's tabulated quadrupole moment Q (Stone, IAEA, INDC(NDS)-0833, 2021). A site's number counts its element's sites in the structure's order.", "Spin–orbit coupling is left out, which can move the gradients at and beside U. In our tests it moved some heavy elements' by next to nothing, and Bi's in Bi₂Se₃ by over half.", "The gradients are those of the magnetic state, whose order, uneven filling of the orbitals or slight distortion can give a site a gradient or an asymmetry that the structure's symmetry forbids. Where it makes a site's atoms differ, the largest is given. An NQR line leaves out the hyperfine field of that order, which would split it.", "Our tests had no ²H. Where water or a CH₃, NH₃ or NH₄ group turns, a measured coupling is an average, and can be far smaller.", "The remaining notes are on the crystal's structure and ground state.", "A partly filled 5f shell has several states in r²SCAN, and a calculation can end in one that is up to 0.1 eV per atom above the lowest, with another gap and another ranking of the magnetic orders.", "The ground state's moments on uranium are the spins alone, without the orbital moments that spin–orbit coupling brings. The real moments on uranium, and their order, may be quite different, or they may vanish.", "r²SCAN puts the filled 5f levels of uranium too high and the empty ones too low, so the real gap may be much wider than r²SCAN's, as it was by 1.5 to 2 eV in our tests of three dioxides.", "With spin–orbit coupling a gap in r²SCAN+rVV10 is usually too narrow, so it needn't be nearer the real one than the gap without.", "r²SCAN+rVV10 can choose the wrong magnetic order, or give one to a crystal that really has none."], "caution": "The crystal's structure or ground state is in some doubt; see the notes after the results.", "values": {"sites": {"U": {"Vzz_1e21_V_per_m2": null}, "H1": {"Vzz_1e21_V_per_m2": 3.56, "asymmetry": 0.14, "isotope": "2H", "quadrupole_coupling_size_MHz": 0.246, "highest_NQR_line_MHz": 0.193}, "H2": {"Vzz_1e21_V_per_m2": 3.75, "asymmetry": 0.13, "isotope": "2H", "quadrupole_coupling_size_MHz": 0.259, "highest_NQR_line_MHz": 0.203}, "C1": {"Vzz_1e21_V_per_m2": 3.61, "asymmetry": 0.33}, "C2": {"Vzz_1e21_V_per_m2": 3.72, "asymmetry": 0.32}, "O1": {"Vzz_1e21_V_per_m2": -10.6, "asymmetry": 0.64, "Vzz_axis": "at 86° to its shortest bond (to C)", "isotope": "17O", "quadrupole_coupling_size_MHz": 6.58, "highest_NQR_line_MHz": 1.85}, "O2": {"Vzz_1e21_V_per_m2": -11.2, "asymmetry": 0.67, "Vzz_axis": "at 83° to its shortest bond (to C)", "isotope": "17O", "quadrupole_coupling_size_MHz": 6.92, "highest_NQR_line_MHz": 1.93}, "O3": {"Vzz_1e21_V_per_m2": -11.0, "asymmetry": 0.71, "Vzz_axis": "at 85° to its shortest bond (to C)", "isotope": "17O", "quadrupole_coupling_size_MHz": 6.82, "highest_NQR_line_MHz": 1.89}, "O4": {"Vzz_1e21_V_per_m2": -11.7, "asymmetry": 0.46, "Vzz_axis": "at 83° to its shortest bond (to C)", "isotope": "17O", "quadrupole_coupling_size_MHz": 7.26, "highest_NQR_line_MHz": 2.1}, "O5": {"Vzz_1e21_V_per_m2": -14.8, "asymmetry": 0.65, "Vzz_axis": "at 86° to the line to its nearest atom, an H", "isotope": "17O", "quadrupole_coupling_size_MHz": 9.14, "highest_NQR_line_MHz": 2.56}}}, "structure": {"cell": {"a": 9.986, "b": 8.456, "c": 9.539, "beta": 89.85}, "sites": [["U", "4e", 0, 0.2458, 0.25], ["H", "8f", 0.2117, 0.1332, 0.7699], ["H", "8f", 0.2055, 0.2559, 0.6443], ["C", "8f", 0.0531, 0.4558, 0.5418], ["C", "8f", 0.067, 0.0337, 0.9749], ["O", "8f", 0.0912, 0.325, 0.4952], ["O", "8f", 0.0938, 0.4773, 0.1508], ["O", "8f", 0.1063, 0.0139, 0.3564], ["O", "8f", 0.1252, 0.1278, 0.0545], ["O", "8f", 0.2462, 0.2732, 0.2711]], "relaxed_in": "r²SCAN+rVV10", "starting_structure": "a measured one from the Crystallography Open Database"}, "ground_state": {"method": "r²SCAN+rVV10", "program": "dft", "energy_above_hull_meV_per_atom": 60, "magnetic_order": "ferromagnetic", "kind_of_order_is_decided_in_this_method": false}, "notes_on_the_results": {"notes": ["In 10²¹ V/m², Vzz comes out as +17.7 (asymmetry 0.75) at U. That isn't given as a value, since the f shell may be partly filled, and this calculation can't be relied on for which of its orbitals are filled.", "By Löwdin's projections, O2's p orbital along the axis of Vzz holds 1.77 electrons, and the two across it 1.49 each on average; O4's p orbital along the axis of Vzz holds 1.77 electrons, and the two across it 1.48 each on average; O5's p orbital along the axis of Vzz holds 1.92 electrons, and the two across it 1.55 each on average. These counts move charge from anions to cations, so they compare only between sites with like neighbours, and to about 0.03 electron. In our tests such counts followed large changes of a gradient, but not always those of about 10%.", "The remaining notes are on the crystal's structure and ground state.", "The magnetic order is undecided, since the lowest states are too close to rank with confidence.", "The gap depends on the order: in r²SCAN+rVV10 and on the same k-points, another state, with opposed spins and no net moment, has a gap that is 0.13 eV wider."]}, "run_times": {"this_property": ["r²SCAN+rVV10 single point with electric field gradients (38 atoms, 100 k-points, spin-polarised): 91 s on 16 vCPUs (AMD EPYC).", "r²SCAN+rVV10 single point (38 atoms, 100 k-points, spin-polarised): 2.2 min on 16 vCPUs (AMD EPYC).", "Together these used 59 vCPU-minutes."]}}